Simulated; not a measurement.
{"formula": "BaMg2Al", "space_group": "Cmcm", "property": "optical response and colour of a metal", "method": {"name": "r²SCAN", "program": "dft", "known_error": "In our tests on 21 metals, its reflectance near 633 nm missed the measured one by 4 percentage points in the median, but by 19 to 28 in copper, TiN and AuAl₂, and in an earlier test by 38 in VN."}, "notes": ["The spectrum is that of independent particles, without local fields or spin–orbit coupling. The free electrons' damping isn't calculated, but taken as 0.1 eV. The transitions between bands are smeared by 0.1 eV, and their lifetimes, which would smooth peaks and dips, are left out.", "A reflectance is a flat surface's at normal incidence, and the colour is that of its mirror reflection in daylight. They and ε are means over polarisations. The film is free-standing and has that mean ε, and the sunlight is AM1.5G. The sphere is far smaller than the wavelength, and a value for a range is a mean over photon energy.", "The lowest plasmon is taken as the first energy at which ε₁ rises through zero with an ε₂ under 2, or under 5 if that zero is sharp. The strongest peak of energy loss can lie far higher. Over 8 eV ε₁ often grazes zero, so the plasmon can be many eV wide, and another zero could have counted. Its energy hasn't been tested against measurement."], "structure": {"cell": {"a": 4.752, "b": 12.696, "c": 8.125}, "sites": [["Ba", "4c", 0, 0.0567, 0.25], ["Mg", "8f", 0, 0.3334, 0.0614], ["Al", "4c", 0, 0.7773, 0.25]], "relaxed_in": "r²SCAN", "starting_structure": "a calculated one from the Alexandria database"}, "values": {"unscreened_plasma_energy_of_free_electrons_eV": 3.15, "least_unscreened_plasma_energy_over_polarisations_eV": 2.84, "polarisation_of_plasmon_and_onset": "along a", "lowest_plasmon_eV": 9.72, "interband_onset_eV": null, "reflectance_percent": {"450 nm": 64, "550 nm": 62, "633 nm": 59, "650 nm": 59}, "permittivity_at_633_nm": {"ε1": -5.7, "ε2": 23}, "interband_ε2": {"0.5 eV": 35, "0.75 eV": 27, "1 eV": 26, "1.25 eV": 25, "1.5 eV": 26, "2 eV": 23, "3 eV": 7.7, "5 eV": 3.1}, "plasmonic_quality_−ε1/ε2_at_633_nm": 0.24, "colour_CIELAB": {"L*": 83, "a*": -2, "b*": -2, "C*": 3}, "sunlight_absorbed_by_an_opaque_piece_percent": 41, "daylight_through_a_10_nm_film_percent": 22, "width_of_hyperbolic_range_eV": 0.0, "absorption_of_a_small_sphere_in_water_um2_per_um3": {"400 to 700 nm": 17, "700 to 1350 nm": 5.4}, "mean_interband_ε2_from_800_to_2500_nm": 27}, "ground_state": {"method": "r²SCAN", "program": "dft", "energy_above_hull_meV_per_atom": 44, "magnetic_order": "none"}, "notes_on_the_results": {"notes": ["The free electrons' plasma energy is 3.15 eV (3.6 along a, 2.9 along b and 2.8 along c). The plasmon is given for light polarised along a, where the crystal conducts best. That polarisation's ε₁ first rises through zero at 0.70 eV, but with an ε₂ of 24 that is too damped to count as a plasmon. The lowest zero that is sharp, or has little loss, is the plasmon at 9.72 eV.", "For light polarised along a, the ε₂ of the transitions between bands is already over 1 at 0.3 eV, the lowest energy that is looked at, so no onset is given. A clear window, in which it stays under 1 just above the plasmon, is looked for only where the plasmon lies under 5 eV.", "At 633 nm, by axis, ε is −6.2 + 21i along a, 0.97 + 15i along b and −12 + 35i along c. Depending on the polarisation, it reflects 61% along a, 47% along b and 69% along c, a contrast of 21 points by the unrounded values.", "The absorption of a small sphere of it in water has no strong, clear peak between 0.5 and 5 eV, but rises to 159 μm² per μm³ by 5 eV. The sphere's plasmon needs ε₁ near −3.5 and a small ε₂.", "From 1.35 eV to 2.13 eV, ε₁ is negative for one polarisation and positive for another, and that is the widest of several such stretches. But to count as hyperbolic it has to be larger in size than ε₂ in both, and no such range is 0.05 eV wide. Within that stretch it comes nearest at 1.65 eV, where ε is −1.9 + 28i along a, 0.47 + 16i along b and 3.3 + 41i along c."]}, "run_times": {"this_property": ["r²SCAN single point with independent-particle optics (8 atoms, 240 k-points, 60-point k-mesh for the optics, 111 bands, k·p interpolation between the k-points): 76 s on 4 vCPUs (AMD EPYC)."]}}